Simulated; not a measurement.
{"material": "amorphous Zr₀.₈Mg₀.₂O₁.₈ on 4H-SiC", "family": "amorphous insulators on GaN and silicon carbide", "design": {"channel": "4H-SiC", "host": "Zr", "guest": "Mg", "share": 0.2, "nitrogen": 0}, "what": "one periodic stack of amorphous Zr₀.₈Mg₀.₂O₁.₈ and 4H-SiC(0001), with two interfaces", "formula": "Mg7Zr28C120H24O75Si120", "method": "Quenched from the melt with the learned potential PET-MAD, and partly relaxed in r²SCAN with the channel's inner planes held. The barriers use this stack's line-up, HSE06 edges for the channel, and dielectric-dependent PBE0 edges for the vibrating glass. The channel is two mirrored halves, whose backs are capped with hydrogen and face each other across a gap.", "check_against_measurements": {"summary": "Barriers for holes were compared with 18 photoemission values from three groups, mostly of simple oxides on GaN. A change of insulator within one group's values was 0.63 eV off, against 1.03 eV for predicting no change, but among the metal oxides alone it was hardly better than predicting no change. Barriers for electrons failed the same check (1.6 eV off, no better than no change), and oxynitrides, the interface's own dipole and the other properties are unchecked.", "properties": {"barrier for holes": {"bar": "missed, with an error in a change of 0.63 eV, where 0.5 was allowed and predicting no change gives 1.03", "least_change_taken_as_resolved": "0.65 eV"}}, "failed": {"barrier for electrons": "an error in a change of 1.63 eV, against a bar of 0.50 and 1.60 for predicting no change"}}, "known_limit": "Against 12 measured cases on GaN and SiC, ten of this method's conduction edges were within about 0.8 eV, as often high as low. MgO's was about 3 eV too low, and that of an oxide of Al and Ti 1.5 eV too high. So a change in the barrier for electrons between insulators was no better than predicting none.", "caveats": ["By our own rule, a cell is partly crystallised if its cations' strongest Bragg peak is over half a perfect crystal's. Glassy ones have 0.15 to 0.4 of it, and some lie between.", "The hybrid's gaps of these glasses can miss those of real films by about 2 eV either way. Silica's is 9.9 eV against a measured 8.9 (Afanas'ev and Stesmans, 2000), and MgO's barriers on GaN are 2.3 eV for holes and 0.1 for electrons, against a measured 1.2 and 2.8 (Supardan and colleagues, 2019)."], "quench_ps": 13.8, "partly_crystallised": false, "strongest_bragg_peak_of_the_cations": 0.338, "barriers_ev": {"electrons": 0.826, "holes": 1.913}, "r2scan_gap_at_one_k_point_ev": 2.791, "largest_force_left_ev_angstrom": 0.112, "structure_from_learned_potential": {"lattice_angstrom": [[9.228, 5.328, 0.0], [-9.228, 5.328, 0.0], [0.0, 0.0, 43.969]], "sites_fractional": [["Si", 0.0023, 0.5022, 0.6215], ["Si", 0.1674, 0.8372, 0.6208], ["Si", 0.0011, 0.0058, 0.6231], ["Si", 0.1695, 0.3384, 0.6235], ["Si", 0.3316, 0.6702, 0.6245], ["Si", 0.3345, 0.1703, 0.6233], ["Si", 0.5025, 0.503, 0.6247], ["Si", 0.6692, 0.8325, 0.6263], ["Si", 0.5009, 0.0009, 0.622], ["Si", 0.669, 0.3344, 0.6219], ["Si", 0.8381, 0.6717, 0.6228], ["Si", 0.8309, 0.166, 0.6241], ["C", 0.1677, 0.6692, 0.6082], ["C", 0.3355, 0.0037, 0.6084], ["C", 0.1685, 0.1714, 0.609], ["C", 0.3363, 0.5052, 0.6099], ["C", 0.5018, 0.8328, 0.6104], ["C", 0.5023, 0.3369, 0.6094], ["C", 0.6686, 0.6681, 0.6102], ["C", 0.8312, 0.0002, 0.6097], ["C", 0.6672, 0.1675, 0.6085], ["C", 0.8353, 0.503, 0.6086], ["C", 0.001, 0.838, 0.6083], ["C", 0.9998, 0.333, 0.6095], ["Si", 0.1671, 0.6669, 0.5655], ["Si", 0.3338, 0.001, 0.5656], ["Si", 0.1669, 0.1676, 0.5661], ["Si", 0.3341, 0.5011, 0.5665], ["Si", 0.5006, 0.8327, 0.5666], ["Si", 0.5002, 0.3342, 0.5662], ["Si", 0.6667, 0.6671, 0.5666], ["Si", 0.8323, 0.9996, 0.5665], ["Si", 0.6668, 0.1665, 0.5657], ["Si", 0.8335, 0.5007, 0.5657], ["Si", 0.9997, 0.8341, 0.5657], ["Si", 0.9998, 0.3326, 0.5661], ["C", 0.1667, 0.5, 0.5518], ["C", 0.3333, 0.8333, 0.5518], ["C", 0.1667, 1.0, 0.5518], ["C", 0.3333, 0.3333, 0.5518], ["C", 0.5, 0.6667, 0.5518], ["C", 0.5, 0.1667, 0.5518], ["C", 0.6667, 0.5, 0.5518], ["C", 0.8333, 0.8333, 0.5518], ["C", 0.6667, 1.0, 0.5518], ["C", 0.8333, 0.3333, 0.5518], ["C", 0.0, 0.6667, 0.5518], ["C", 0.0, 0.1667, 0.5518], ["Si", 0.1667, 0.5, 0.5087], ["Si", 0.3333, 0.8333, 0.5087], ["Si", 0.1667, 1.0, 0.5087], ["Si", 0.3333, 0.3333, 0.5087], ["Si", 0.5, 0.6667, 0.5087], ["Si", 0.5, 0.1667, 0.5087], ["Si", 0.6667, 0.5, 0.5087], ["Si", 0.8333, 0.8333, 0.5087], ["Si", 0.6667, 1.0, 0.5087], ["Si", 0.8333, 0.3333, 0.5087], ["Si", 0.0, 0.6667, 0.5087], ["Si", 0.0, 0.1667, 0.5087], ["C", 0.1667, 0.6667, 0.4944], ["C", 0.3333, 0.0, 0.4944], ["C", 0.1667, 0.1667, 0.4944], ["C", 0.3333, 0.5, 0.4944], ["C", 0.5, 0.8333, 0.4944], ["C", 0.5, 0.3333, 0.4944], ["C", 0.6667, 0.6667, 0.4944], ["C", 0.8333, 0.0, 0.4944], ["C", 0.6667, 0.1667, 0.4944], ["C", 0.8333, 0.5, 0.4944], ["C", 0.0, 0.8333, 0.4944], ["C", 0.0, 0.3333, 0.4944], ["Si", 0.1667, 0.6667, 0.4515], ["Si", 0.3333, 0.0, 0.4515], ["Si", 0.1667, 0.1667, 0.4515], ["Si", 0.3333, 0.5, 0.4515], ["Si", 0.5, 0.8333, 0.4515], ["Si", 0.5, 0.3333, 0.4515], ["Si", 0.6667, 0.6667, 0.4515], ["Si", 0.8333, 0.0, 0.4515], ["Si", 0.6667, 0.1667, 0.4515], ["Si", 0.8333, 0.5, 0.4515], ["Si", 0.0, 0.8333, 0.4515], ["Si", 0.0, 0.3333, 0.4515], ["C", 1.0, 0.5, 0.4373], ["C", 0.1667, 0.8333, 0.4373], ["C", 0.0, 0.0, 0.4373], ["C", 0.1667, 0.3333, 0.4373], ["C", 0.3333, 0.6667, 0.4373], ["C", 0.3333, 0.1667, 0.4373], ["C", 0.5, 0.5, 0.4373], ["C", 0.6667, 0.8333, 0.4373], ["C", 0.5, 1.0, 0.4373], ["C", 0.6667, 0.3333, 0.4373], ["C", 0.8333, 0.6667, 0.4373], ["C", 0.8333, 0.1667, 0.4373], ["Si", 1.0, 0.5, 0.3942], ["Si", 0.1667, 0.8333, 0.3942], ["Si", 0.0, 0.0, 0.3942], ["Si", 0.1667, 0.3333, 0.3942], ["Si", 0.3333, 0.6667, 0.3942], ["Si", 0.3333, 0.1667, 0.3942], ["Si", 0.5, 0.5, 0.3942], ["Si", 0.6667, 0.8333, 0.3942], ["Si", 0.5, 1.0, 0.3942], ["Si", 0.6667, 0.3333, 0.3942], ["Si", 0.8333, 0.6667, 0.3942], ["Si", 0.8333, 0.1667, 0.3942], ["C", 0.1667, 0.6667, 0.3799], ["C", 0.3333, 0.0, 0.3799], ["C", 0.1667, 0.1667, 0.3799], ["C", 0.3333, 0.5, 0.3799], ["C", 0.5, 0.8333, 0.3799], ["C", 0.5, 0.3333, 0.3799], ["C", 0.6667, 0.6667, 0.3799], ["C", 0.8333, 0.0, 0.3799], ["C", 0.6667, 0.1667, 0.3799], ["C", 0.8333, 0.5, 0.3799], ["C", 0.0, 0.8333, 0.3799], ["C", 0.0, 0.3333, 0.3799], ["H", 0.1667, 0.6667, 0.3555], ["H", 0.3333, 0.0, 0.3555], ["H", 0.1667, 0.1667, 0.3555], ["H", 0.3333, 0.5, 0.3555], ["H", 0.5, 0.8333, 0.3555], ["H", 0.5, 0.3333, 0.3555], ["H", 0.6667, 0.6667, 0.3555], ["H", 0.8333, 0.0, 0.3555], ["H", 0.6667, 0.1667, 0.3555], ["H", 0.8333, 0.5, 0.3555], ["H", 0.0, 0.8333, 0.3555], ["H", 0.0, 0.3333, 0.3555], ["Si", 0.0023, 0.501, 0.9987], ["Si", 0.1652, 0.8341, 0.9985], ["Si", 0.0023, 0.0045, 0.9995], ["Si", 0.1664, 0.3349, 0.0002], ["Si", 0.3353, 0.6718, 0.0017], ["Si", 0.3308, 0.1685, 0.9997], ["Si", 0.5002, 0.502, 0.9995], ["Si", 0.6678, 0.8353, 0.0002], ["Si", 0.4988, 0.0017, 0.0006], ["Si", 0.6664, 0.3372, 0.9996], ["Si", 0.833, 0.6712, 0.9987], ["Si", 0.8321, 0.1691, 0.9991], ["C", 0.1658, 0.6682, 0.014], ["C", 0.3315, 0.0011, 0.0137], ["C", 0.1664, 0.1694, 0.0144], ["C", 0.3333, 0.502, 0.014], ["C", 0.5025, 0.837, 0.0148], ["C", 0.499, 0.3346, 0.0138], ["C", 0.6668, 0.6684, 0.014], ["C", 0.8343, 0.0028, 0.0135], ["C", 0.666, 0.1695, 0.0138], ["C", 0.8355, 0.5039, 0.0129], ["C", 0.9997, 0.8359, 0.0133], ["C", 0.9997, 0.3346, 0.0137], ["Si", 0.166, 0.6668, 0.0571], ["Si", 0.3328, 0.0001, 0.057], ["Si", 0.1665, 0.167, 0.0573], ["Si", 0.3333, 0.5001, 0.0573], ["Si", 0.5007, 0.834, 0.0576], ["Si", 0.4999, 0.3334, 0.057], ["Si", 0.6669, 0.6669, 0.0571], ["Si", 0.8336, 0.0006, 0.057], ["Si", 0.6666, 0.1673, 0.057], ["Si", 0.834, 0.501, 0.0567], ["Si", 0.9999, 0.8336, 0.0568], ["Si", 0.9999, 0.3336, 0.057], ["C", 0.1667, 0.5, 0.0715], ["C", 0.3333, 0.8333, 0.0715], ["C", 0.1667, 1.0, 0.0715], ["C", 0.3333, 0.3333, 0.0715], ["C", 0.5, 0.6667, 0.0715], ["C", 0.5, 0.1667, 0.0715], ["C", 0.6667, 0.5, 0.0715], ["C", 0.8333, 0.8333, 0.0715], ["C", 0.6667, 1.0, 0.0715], ["C", 0.8333, 0.3333, 0.0715], ["C", 0.0, 0.6667, 0.0715], ["C", 0.0, 0.1667, 0.0715], ["Si", 0.1667, 0.5, 0.1145], ["Si", 0.3333, 0.8333, 0.1145], ["Si", 0.1667, 1.0, 0.1145], ["Si", 0.3333, 0.3333, 0.1145], ["Si", 0.5, 0.6667, 0.1145], ["Si", 0.5, 0.1667, 0.1145], ["Si", 0.6667, 0.5, 0.1145], ["Si", 0.8333, 0.8333, 0.1145], ["Si", 0.6667, 1.0, 0.1145], ["Si", 0.8333, 0.3333, 0.1145], ["Si", 0.0, 0.6667, 0.1145], ["Si", 0.0, 0.1667, 0.1145], ["C", 0.1667, 0.6667, 0.1289], ["C", 0.3333, 0.0, 0.1289], ["C", 0.1667, 0.1667, 0.1289], ["C", 0.3333, 0.5, 0.1289], ["C", 0.5, 0.8333, 0.1289], ["C", 0.5, 0.3333, 0.1289], ["C", 0.6667, 0.6667, 0.1289], ["C", 0.8333, 0.0, 0.1289], ["C", 0.6667, 0.1667, 0.1289], ["C", 0.8333, 0.5, 0.1289], ["C", 0.0, 0.8333, 0.1289], ["C", 0.0, 0.3333, 0.1289], ["Si", 0.1667, 0.6667, 0.1718], ["Si", 0.3333, 0.0, 0.1718], ["Si", 0.1667, 0.1667, 0.1718], ["Si", 0.3333, 0.5, 0.1718], ["Si", 0.5, 0.8333, 0.1718], ["Si", 0.5, 0.3333, 0.1718], ["Si", 0.6667, 0.6667, 0.1718], ["Si", 0.8333, 0.0, 0.1718], ["Si", 0.6667, 0.1667, 0.1718], ["Si", 0.8333, 0.5, 0.1718], ["Si", 0.0, 0.8333, 0.1718], ["Si", 0.0, 0.3333, 0.1718], ["C", 1.0, 0.5, 0.186], ["C", 0.1667, 0.8333, 0.186], ["C", 0.0, 0.0, 0.186], ["C", 0.1667, 0.3333, 0.186], ["C", 0.3333, 0.6667, 0.186], ["C", 0.3333, 0.1667, 0.186], ["C", 0.5, 0.5, 0.186], ["C", 0.6667, 0.8333, 0.186], ["C", 0.5, 1.0, 0.186], ["C", 0.6667, 0.3333, 0.186], ["C", 0.8333, 0.6667, 0.186], ["C", 0.8333, 0.1667, 0.186], ["Si", 1.0, 0.5, 0.2291], ["Si", 0.1667, 0.8333, 0.2291], ["Si", 0.0, 0.0, 0.2291], ["Si", 0.1667, 0.3333, 0.2291], ["Si", 0.3333, 0.6667, 0.2291], ["Si", 0.3333, 0.1667, 0.2291], ["Si", 0.5, 0.5, 0.2291], ["Si", 0.6667, 0.8333, 0.2291], ["Si", 0.5, 1.0, 0.2291], ["Si", 0.6667, 0.3333, 0.2291], ["Si", 0.8333, 0.6667, 0.2291], ["Si", 0.8333, 0.1667, 0.2291], ["C", 0.1667, 0.6667, 0.2434], ["C", 0.3333, 0.0, 0.2434], ["C", 0.1667, 0.1667, 0.2434], ["C", 0.3333, 0.5, 0.2434], ["C", 0.5, 0.8333, 0.2434], ["C", 0.5, 0.3333, 0.2434], ["C", 0.6667, 0.6667, 0.2434], ["C", 0.8333, 0.0, 0.2434], ["C", 0.6667, 0.1667, 0.2434], ["C", 0.8333, 0.5, 0.2434], ["C", 0.0, 0.8333, 0.2434], ["C", 0.0, 0.3333, 0.2434], ["H", 0.1667, 0.6667, 0.2677], ["H", 0.3333, 0.0, 0.2677], ["H", 0.1667, 0.1667, 0.2677], ["H", 0.3333, 0.5, 0.2677], ["H", 0.5, 0.8333, 0.2677], ["H", 0.5, 0.3333, 0.2677], ["H", 0.6667, 0.6667, 0.2677], ["H", 0.8333, 0.0, 0.2677], ["H", 0.6667, 0.1667, 0.2677], ["H", 0.8333, 0.5, 0.2677], ["H", 0.0, 0.8333, 0.2677], ["H", 0.0, 0.3333, 0.2677], ["Zr", 0.4015, 0.1198, 0.7569], ["O", 0.8521, 0.6752, 0.6606], ["O", 0.8366, 0.9102, 0.8579], ["O", 0.1676, 0.8431, 0.658], ["O", 0.9881, 0.0866, 0.9067], ["Zr", 0.6804, 0.6903, 0.8006], ["Zr", 0.6917, 0.2529, 0.8187], ["O", 0.1626, 0.8318, 0.9613], ["O", 0.2281, 0.3797, 0.9038], ["O", 0.4479, 0.0618, 0.7115], ["O", 0.2118, 0.7008, 0.799], ["O", 0.3268, 0.4315, 0.8442], ["Zr", 0.6226, 0.9296, 0.763], ["O", 0.5029, 0.4023, 0.8984], ["O", 0.5945, 0.7727, 0.7314], ["O", 0.7213, 0.055, 0.7192], ["Zr", 0.0013, 0.9539, 0.7557], ["O", 0.6069, 0.2482, 0.7746], ["O", 0.5191, 0.2538, 0.8394], ["O", 0.1512, 0.8537, 0.7152], ["O", 0.5401, 0.7837, 0.7977], ["O", 0.7063, 0.3314, 0.7165], ["O", 0.6841, 0.3334, 0.6593], ["O", 0.3429, 0.6814, 0.9643], ["O", 0.3827, 0.9029, 0.9068], ["Zr", 0.153, 0.5124, 0.6944], ["O", 0.7595, 0.1131, 0.7886], ["O", 0.611, 0.1818, 0.9086], ["O", 0.1696, 0.3371, 0.9621], ["O", 0.8149, 0.1559, 0.6615], ["O", 0.3355, 0.1825, 0.6602], ["Zr", 0.209, 0.5211, 0.9341], ["Zr", 0.4687, 0.5562, 0.8792], ["Zr", 0.8369, 0.5013, 0.6868], ["O", 0.4647, 0.4776, 0.721], ["Zr", 0.451, 0.12, 0.8768], ["O", 0.1904, 0.3768, 0.7176], ["Zr", 0.2575, 0.76, 0.8708], ["O", 0.9626, 0.8139, 0.9074], ["O", 0.4286, 0.9324, 0.7619], ["Mg", 0.1307, 0.3627, 0.8635], ["O", 0.4973, 0.9974, 0.6595], ["Mg", 0.0214, 0.8671, 0.6841], ["O", 0.4102, 0.6551, 0.9127], ["O", 0.3154, 0.1615, 0.9624], ["Mg", 0.3258, 0.0012, 0.9403], ["O", 0.8309, 0.6788, 0.9607], ["O", 0.8942, 0.3977, 0.789], ["Mg", 0.9541, 0.4937, 0.8779], ["Mg", 0.8399, 0.0085, 0.6871], ["Zr", 0.8251, 0.0851, 0.8717], ["O", 0.4896, 0.9912, 0.9631], ["Zr", 0.3014, 0.3677, 0.7589], ["O", 0.8281, 0.4962, 0.9126], ["Zr", 0.3331, 0.6051, 0.8141], ["O", 0.1773, 0.4307, 0.7844], ["O", 0.8801, 0.7249, 0.8193], ["O", 0.9801, 0.6604, 0.7685], ["O", 0.6235, 0.6093, 0.8448], ["Mg", 0.4501, 0.373, 0.8195], ["O", 0.1817, 0.3575, 0.661], ["Zr", 0.6293, 0.6617, 0.7024], ["O", 0.004, 0.5033, 0.6591], ["Zr", 0.9921, 0.6079, 0.8163], ["O", 0.0129, 0.4998, 0.9607], ["Zr", 0.9764, 0.2497, 0.7932], ["O", 0.7013, 0.9532, 0.9083], ["O", 0.6701, 0.8388, 0.9624], ["O", 0.6864, 0.681, 0.9045], ["O", 0.1919, 0.9558, 0.7701], ["O", 0.3525, 0.2454, 0.7846], ["Zr", 0.6476, 0.1492, 0.6926], ["O", 0.1251, 0.5336, 0.8454], ["O", 0.4061, 0.7074, 0.8552], ["O", 0.8262, 0.1762, 0.9621], ["O", 0.0082, 0.0144, 0.9617], ["O", 0.2764, 0.6989, 0.7197], ["O", 0.684, 0.524, 0.7807], ["O", 0.2883, 0.108, 0.9045], ["Zr", 0.7889, 0.4583, 0.7558], ["O", 0.6684, 0.1087, 0.851], ["Zr", 0.1798, 0.1881, 0.9281], ["O", 0.9981, 0.0088, 0.6597], ["Zr", 0.6459, 0.4994, 0.9312], ["O", 0.3121, 0.6765, 0.6621], ["O", 0.0613, 0.16, 0.7651], ["Zr", 0.8495, 0.7374, 0.866], ["O", 0.8094, 0.8758, 0.7756], ["O", 0.6771, 0.8238, 0.6641], ["O", 0.4489, 0.5238, 0.7898], ["O", 0.5072, 0.5014, 0.9625], ["Mg", 0.0019, 0.6782, 0.9349], ["Zr", 0.1952, 0.7718, 0.7569], ["O", 0.1284, 0.6164, 0.9074], ["Zr", 0.3264, 0.323, 0.6901], ["O", 0.825, 0.4402, 0.8411], ["Zr", 0.8488, 0.8895, 0.9289], ["O", 0.5009, 0.5016, 0.6627], ["O", 0.2986, 0.1987, 0.7273], ["O", 0.9831, 0.5036, 0.717], ["O", 0.036, 0.7064, 0.8597], ["O", 0.9819, 0.2112, 0.837], ["O", 0.775, 0.6022, 0.7178], ["Zr", 0.7925, 0.2928, 0.9299], ["O", 0.9227, 0.3003, 0.8935], ["Zr", 0.317, 0.8674, 0.6902], ["Zr", 0.5155, 0.8552, 0.9325], ["O", 0.6728, 0.35, 0.962], ["O", 0.33, 0.9494, 0.8513], ["O", 0.9183, 0.9176, 0.7151]]}, "structure_after_r2scan": {"lattice_angstrom": [[9.228, 5.328, 0.0], [-9.228, 5.328, 0.0], [0.0, 0.0, 43.969]], "sites_fractional": [["Si", 0.0003, 0.4995, 0.6218], ["Si", 0.165, 0.8343, 0.6207], ["Si", 0.9993, 0.0029, 0.6236], ["Si", 0.1678, 0.335, 0.6237], ["Si", 0.3288, 0.6665, 0.6246], ["Si", 0.333, 0.1673, 0.6234], ["Si", 0.5012, 0.5003, 0.6247], ["Si", 0.6668, 0.8291, 0.6261], ["Si", 0.4973, 0.9964, 0.6221], ["Si", 0.6659, 0.33, 0.6221], ["Si", 0.8345, 0.6667, 0.6232], ["Si", 0.8285, 0.1625, 0.6243], ["C", 0.1655, 0.6665, 0.6082], ["C", 0.3332, 0.0008, 0.6084], ["C", 0.1667, 0.1682, 0.6092], ["C", 0.3345, 0.5021, 0.6101], ["C", 0.4995, 0.8296, 0.6104], ["C", 0.5005, 0.3341, 0.6094], ["C", 0.6669, 0.6652, 0.6101], ["C", 0.8301, 0.9977, 0.6098], ["C", 0.6645, 0.1636, 0.6087], ["C", 0.833, 0.4993, 0.6089], ["C", 0.9981, 0.8344, 0.6086], ["C", 0.9981, 0.3305, 0.6099], ["Si", 0.1667, 0.6664, 0.5657], ["Si", 0.3335, 0.0007, 0.5657], ["Si", 0.1666, 0.1671, 0.5663], ["Si", 0.3339, 0.5007, 0.5666], ["Si", 0.5002, 0.8321, 0.5667], ["Si", 0.5, 0.3337, 0.5663], ["Si", 0.6665, 0.6665, 0.5666], ["Si", 0.8322, 0.9993, 0.5666], ["Si", 0.6663, 0.1658, 0.5659], ["Si", 0.8332, 0.5001, 0.5659], ["Si", 0.9991, 0.8335, 0.5659], ["Si", 0.9995, 0.3321, 0.5663], ["C", 0.1667, 0.5, 0.5518], ["C", 0.3333, 0.8333, 0.5518], ["C", 0.1667, 1.0, 0.5518], ["C", 0.3333, 0.3333, 0.5518], ["C", 0.5, 0.6667, 0.5518], ["C", 0.5, 0.1667, 0.5518], ["C", 0.6667, 0.5, 0.5518], ["C", 0.8333, 0.8333, 0.5518], ["C", 0.6667, 1.0, 0.5518], ["C", 0.8333, 0.3333, 0.5518], ["C", 0.0, 0.6667, 0.5518], ["C", 0.0, 0.1667, 0.5518], ["Si", 0.1667, 0.5, 0.5087], ["Si", 0.3333, 0.8333, 0.5087], ["Si", 0.1667, 1.0, 0.5087], ["Si", 0.3333, 0.3333, 0.5087], ["Si", 0.5, 0.6667, 0.5087], ["Si", 0.5, 0.1667, 0.5087], ["Si", 0.6667, 0.5, 0.5087], ["Si", 0.8333, 0.8333, 0.5087], ["Si", 0.6667, 1.0, 0.5087], ["Si", 0.8333, 0.3333, 0.5087], ["Si", 0.0, 0.6667, 0.5087], ["Si", 0.0, 0.1667, 0.5087], ["C", 0.1667, 0.6667, 0.4944], ["C", 0.3333, 0.0, 0.4944], ["C", 0.1667, 0.1667, 0.4944], ["C", 0.3333, 0.5, 0.4944], ["C", 0.5, 0.8333, 0.4944], ["C", 0.5, 0.3333, 0.4944], ["C", 0.6667, 0.6667, 0.4944], ["C", 0.8333, 0.0, 0.4944], ["C", 0.6667, 0.1667, 0.4944], ["C", 0.8333, 0.5, 0.4944], ["C", 0.0, 0.8333, 0.4944], ["C", 0.0, 0.3333, 0.4944], ["Si", 0.1667, 0.6667, 0.4515], ["Si", 0.3333, 0.0, 0.4515], ["Si", 0.1667, 0.1667, 0.4515], ["Si", 0.3333, 0.5, 0.4515], ["Si", 0.5, 0.8333, 0.4515], ["Si", 0.5, 0.3333, 0.4515], ["Si", 0.6667, 0.6667, 0.4515], ["Si", 0.8333, 0.0, 0.4515], ["Si", 0.6667, 0.1667, 0.4515], ["Si", 0.8333, 0.5, 0.4515], ["Si", 0.0, 0.8333, 0.4515], ["Si", 0.0, 0.3333, 0.4515], ["C", 1.0, 0.5, 0.4373], ["C", 0.1667, 0.8333, 0.4373], ["C", 0.0, 0.0, 0.4373], ["C", 0.1667, 0.3333, 0.4373], ["C", 0.3333, 0.6667, 0.4373], ["C", 0.3333, 0.1667, 0.4373], ["C", 0.5, 0.5, 0.4373], ["C", 0.6667, 0.8333, 0.4373], ["C", 0.5, 1.0, 0.4373], ["C", 0.6667, 0.3333, 0.4373], ["C", 0.8333, 0.6667, 0.4373], ["C", 0.8333, 0.1667, 0.4373], ["Si", 1.0, 0.5, 0.3942], ["Si", 0.1667, 0.8333, 0.3942], ["Si", 0.0, 0.0, 0.3942], ["Si", 0.1667, 0.3333, 0.3942], ["Si", 0.3333, 0.6667, 0.3942], ["Si", 0.3333, 0.1667, 0.3942], ["Si", 0.5, 0.5, 0.3942], ["Si", 0.6667, 0.8333, 0.3942], ["Si", 0.5, 1.0, 0.3942], ["Si", 0.6667, 0.3333, 0.3942], ["Si", 0.8333, 0.6667, 0.3942], ["Si", 0.8333, 0.1667, 0.3942], ["C", 0.1667, 0.6667, 0.3799], ["C", 0.3333, 0.0, 0.3799], ["C", 0.1667, 0.1667, 0.3799], ["C", 0.3333, 0.5, 0.3799], ["C", 0.5, 0.8333, 0.3799], ["C", 0.5, 0.3333, 0.3799], ["C", 0.6667, 0.6667, 0.3799], ["C", 0.8333, 0.0, 0.3799], ["C", 0.6667, 0.1667, 0.3799], ["C", 0.8333, 0.5, 0.3799], ["C", 0.0, 0.8333, 0.3799], ["C", 0.0, 0.3333, 0.3799], ["H", 0.1667, 0.6667, 0.3555], ["H", 0.3333, 0.0, 0.3555], ["H", 0.1667, 0.1667, 0.3555], ["H", 0.3333, 0.5, 0.3555], ["H", 0.5, 0.8333, 0.3555], ["H", 0.5, 0.3333, 0.3555], ["H", 0.6667, 0.6667, 0.3555], ["H", 0.8333, 0.0, 0.3555], ["H", 0.6667, 0.1667, 0.3555], ["H", 0.8333, 0.5, 0.3555], ["H", 0.0, 0.8333, 0.3555], ["H", 0.0, 0.3333, 0.3555], ["Si", 0.0018, 0.4974, 0.9991], ["Si", 0.1642, 0.8305, 0.9988], ["Si", 0.0012, 0.0009, 0.9997], ["Si", 0.166, 0.3314, 0.0005], ["Si", 0.3343, 0.6682, 0.0017], ["Si", 0.3303, 0.1651, 0.9997], ["Si", 0.5, 0.4992, 0.9999], ["Si", 0.6674, 0.8323, 0.0004], ["Si", 0.4981, 0.9979, 0.0006], ["Si", 0.6657, 0.3336, 1.0], ["Si", 0.8322, 0.6678, 0.999], ["Si", 0.8315, 0.1658, 0.9995], ["C", 0.1655, 0.6655, 0.0142], ["C", 0.3312, 0.9983, 0.0138], ["C", 0.1659, 0.1663, 0.0145], ["C", 0.333, 0.4993, 0.0141], ["C", 0.5017, 0.8337, 0.0148], ["C", 0.4984, 0.3316, 0.0139], ["C", 0.6665, 0.666, 0.0142], ["C", 0.8337, 0.0001, 0.0137], ["C", 0.665, 0.1663, 0.0139], ["C", 0.8349, 0.5008, 0.0131], ["C", 0.9991, 0.833, 0.0136], ["C", 0.9993, 0.3315, 0.014], ["Si", 0.166, 0.6664, 0.0571], ["Si", 0.3327, 0.9996, 0.0569], ["Si", 0.1663, 0.1665, 0.0573], ["Si", 0.3333, 0.4996, 0.0572], ["Si", 0.5005, 0.8335, 0.0575], ["Si", 0.4996, 0.3327, 0.057], ["Si", 0.6668, 0.6665, 0.0571], ["Si", 0.8335, 0.0001, 0.0569], ["Si", 0.6662, 0.1666, 0.057], ["Si", 0.834, 0.5005, 0.0567], ["Si", 0.9997, 0.8331, 0.0568], ["Si", 0.9998, 0.333, 0.057], ["C", 0.1667, 0.5, 0.0715], ["C", 0.3333, 0.8333, 0.0715], ["C", 0.1667, 1.0, 0.0715], ["C", 0.3333, 0.3333, 0.0715], ["C", 0.5, 0.6667, 0.0715], ["C", 0.5, 0.1667, 0.0715], ["C", 0.6667, 0.5, 0.0715], ["C", 0.8333, 0.8333, 0.0715], ["C", 0.6667, 1.0, 0.0715], ["C", 0.8333, 0.3333, 0.0715], ["C", 0.0, 0.6667, 0.0715], ["C", 0.0, 0.1667, 0.0715], ["Si", 0.1667, 0.5, 0.1145], ["Si", 0.3333, 0.8333, 0.1145], ["Si", 0.1667, 1.0, 0.1145], ["Si", 0.3333, 0.3333, 0.1145], ["Si", 0.5, 0.6667, 0.1145], ["Si", 0.5, 0.1667, 0.1145], ["Si", 0.6667, 0.5, 0.1145], ["Si", 0.8333, 0.8333, 0.1145], ["Si", 0.6667, 1.0, 0.1145], ["Si", 0.8333, 0.3333, 0.1145], ["Si", 0.0, 0.6667, 0.1145], ["Si", 0.0, 0.1667, 0.1145], ["C", 0.1667, 0.6667, 0.1289], ["C", 0.3333, 0.0, 0.1289], ["C", 0.1667, 0.1667, 0.1289], ["C", 0.3333, 0.5, 0.1289], ["C", 0.5, 0.8333, 0.1289], ["C", 0.5, 0.3333, 0.1289], ["C", 0.6667, 0.6667, 0.1289], ["C", 0.8333, 0.0, 0.1289], ["C", 0.6667, 0.1667, 0.1289], ["C", 0.8333, 0.5, 0.1289], ["C", 0.0, 0.8333, 0.1289], ["C", 0.0, 0.3333, 0.1289], ["Si", 0.1667, 0.6667, 0.1718], ["Si", 0.3333, 0.0, 0.1718], ["Si", 0.1667, 0.1667, 0.1718], ["Si", 0.3333, 0.5, 0.1718], ["Si", 0.5, 0.8333, 0.1718], ["Si", 0.5, 0.3333, 0.1718], ["Si", 0.6667, 0.6667, 0.1718], ["Si", 0.8333, 0.0, 0.1718], ["Si", 0.6667, 0.1667, 0.1718], ["Si", 0.8333, 0.5, 0.1718], ["Si", 0.0, 0.8333, 0.1718], ["Si", 0.0, 0.3333, 0.1718], ["C", 1.0, 0.5, 0.186], ["C", 0.1667, 0.8333, 0.186], ["C", 0.0, 0.0, 0.186], ["C", 0.1667, 0.3333, 0.186], ["C", 0.3333, 0.6667, 0.186], ["C", 0.3333, 0.1667, 0.186], ["C", 0.5, 0.5, 0.186], ["C", 0.6667, 0.8333, 0.186], ["C", 0.5, 1.0, 0.186], ["C", 0.6667, 0.3333, 0.186], ["C", 0.8333, 0.6667, 0.186], ["C", 0.8333, 0.1667, 0.186], ["Si", 1.0, 0.5, 0.2291], ["Si", 0.1667, 0.8333, 0.2291], ["Si", 0.0, 0.0, 0.2291], ["Si", 0.1667, 0.3333, 0.2291], ["Si", 0.3333, 0.6667, 0.2291], ["Si", 0.3333, 0.1667, 0.2291], ["Si", 0.5, 0.5, 0.2291], ["Si", 0.6667, 0.8333, 0.2291], ["Si", 0.5, 1.0, 0.2291], ["Si", 0.6667, 0.3333, 0.2291], ["Si", 0.8333, 0.6667, 0.2291], ["Si", 0.8333, 0.1667, 0.2291], ["C", 0.1667, 0.6667, 0.2434], ["C", 0.3333, 0.0, 0.2434], ["C", 0.1667, 0.1667, 0.2434], ["C", 0.3333, 0.5, 0.2434], ["C", 0.5, 0.8333, 0.2434], ["C", 0.5, 0.3333, 0.2434], ["C", 0.6667, 0.6667, 0.2434], ["C", 0.8333, 0.0, 0.2434], ["C", 0.6667, 0.1667, 0.2434], ["C", 0.8333, 0.5, 0.2434], ["C", 0.0, 0.8333, 0.2434], ["C", 0.0, 0.3333, 0.2434], ["H", 0.1667, 0.6667, 0.2677], ["H", 0.3333, 0.0, 0.2677], ["H", 0.1667, 0.1667, 0.2677], ["H", 0.3333, 0.5, 0.2677], ["H", 0.5, 0.8333, 0.2677], ["H", 0.5, 0.3333, 0.2677], ["H", 0.6667, 0.6667, 0.2677], ["H", 0.8333, 0.0, 0.2677], ["H", 0.6667, 0.1667, 0.2677], ["H", 0.8333, 0.5, 0.2677], ["H", 0.0, 0.8333, 0.2677], ["H", 0.0, 0.3333, 0.2677], ["Zr", 0.396, 0.1022, 0.7572], ["O", 0.8433, 0.6648, 0.6613], ["O", 0.8404, 0.8988, 0.8588], ["O", 0.1623, 0.8394, 0.6578], ["O", 0.9873, 0.0757, 0.9068], ["Zr", 0.6777, 0.6678, 0.8007], ["Zr", 0.688, 0.2328, 0.819], ["O", 0.16, 0.8252, 0.9617], ["O", 0.2218, 0.3685, 0.9042], ["O", 0.4392, 0.0387, 0.7125], ["O", 0.2056, 0.6769, 0.7988], ["O", 0.3276, 0.4174, 0.8447], ["Zr", 0.6141, 0.9114, 0.7631], ["O", 0.497, 0.3943, 0.9], ["O", 0.5853, 0.7587, 0.7308], ["O", 0.7157, 0.0429, 0.7192], ["Zr", 0.9899, 0.9241, 0.7534], ["O", 0.6015, 0.2222, 0.7745], ["O", 0.516, 0.2355, 0.8397], ["O", 0.1353, 0.8369, 0.7154], ["O", 0.5355, 0.7632, 0.7972], ["O", 0.6943, 0.3148, 0.7164], ["O", 0.6776, 0.3247, 0.6595], ["O", 0.341, 0.6746, 0.9642], ["O", 0.3778, 0.8901, 0.9069], ["Zr", 0.1469, 0.4972, 0.6942], ["O", 0.7546, 0.0882, 0.7895], ["O", 0.6042, 0.1674, 0.9098], ["O", 0.1702, 0.3319, 0.9625], ["O", 0.8102, 0.1493, 0.6618], ["O", 0.3361, 0.1778, 0.6603], ["Zr", 0.2074, 0.5123, 0.9344], ["Zr", 0.4695, 0.5483, 0.8794], ["Zr", 0.8301, 0.4868, 0.6872], ["O", 0.4728, 0.4723, 0.7211], ["Zr", 0.4456, 0.1016, 0.877], ["O", 0.1955, 0.3704, 0.7181], ["Zr", 0.2528, 0.7424, 0.8707], ["O", 0.9623, 0.8029, 0.9078], ["O", 0.4208, 0.9128, 0.7635], ["Mg", 0.1304, 0.3479, 0.8629], ["O", 0.4885, 0.9875, 0.6596], ["Mg", 0.0109, 0.8532, 0.6829], ["O", 0.4081, 0.6462, 0.9127], ["O", 0.3142, 0.1546, 0.9625], ["Mg", 0.3231, 0.9912, 0.9405], ["O", 0.8292, 0.6728, 0.961], ["O", 0.8904, 0.3735, 0.7891], ["Mg", 0.9505, 0.4779, 0.8782], ["Mg", 0.8338, 0.9987, 0.6865], ["Zr", 0.8256, 0.0725, 0.8719], ["O", 0.4874, 0.9835, 0.9632], ["Zr", 0.3081, 0.3562, 0.7583], ["O", 0.8248, 0.4852, 0.9129], ["Zr", 0.3305, 0.5864, 0.8139], ["O", 0.1765, 0.4043, 0.7852], ["O", 0.8781, 0.707, 0.8196], ["O", 0.9749, 0.6378, 0.7687], ["O", 0.6256, 0.5994, 0.8457], ["Mg", 0.4431, 0.3506, 0.8198], ["O", 0.1799, 0.3507, 0.6613], ["Zr", 0.6406, 0.6614, 0.7023], ["O", 0.0013, 0.5002, 0.6595], ["Zr", 0.9851, 0.5852, 0.8164], ["O", 0.0128, 0.4941, 0.9612], ["Zr", 0.9727, 0.2239, 0.7924], ["O", 0.6999, 0.9418, 0.9084], ["O", 0.6692, 0.834, 0.9627], ["O", 0.6851, 0.672, 0.9049], ["O", 0.1838, 0.9374, 0.7698], ["O", 0.3455, 0.2257, 0.7848], ["Zr", 0.6392, 0.1341, 0.6925], ["O", 0.1229, 0.5177, 0.8463], ["O", 0.4031, 0.6922, 0.8545], ["O", 0.8237, 0.1696, 0.9626], ["O", 0.0056, 0.0074, 0.9619], ["O", 0.2625, 0.6839, 0.7196], ["O", 0.6842, 0.4954, 0.7839], ["O", 0.2858, 0.0972, 0.9046], ["Zr", 0.7845, 0.4347, 0.756], ["O", 0.665, 0.0919, 0.8518], ["Zr", 0.179, 0.1795, 0.9282], ["O", 0.9955, 0.0036, 0.6603], ["Zr", 0.6444, 0.4914, 0.932], ["O", 0.3062, 0.6691, 0.6623], ["O", 0.048, 0.1276, 0.7635], ["Zr", 0.8499, 0.7249, 0.8662], ["O", 0.8035, 0.8475, 0.7749], ["O", 0.6739, 0.819, 0.6637], ["O", 0.4511, 0.5059, 0.7902], ["O", 0.5076, 0.4975, 0.9629], ["Mg", 0.0008, 0.6686, 0.9354], ["Zr", 0.1894, 0.7551, 0.7575], ["O", 0.1247, 0.6056, 0.9079], ["Zr", 0.3331, 0.3218, 0.6898], ["O", 0.8217, 0.4193, 0.8415], ["Zr", 0.8478, 0.8786, 0.9289], ["O", 0.5026, 0.4991, 0.6627], ["O", 0.3094, 0.1954, 0.7269], ["O", 0.9709, 0.4736, 0.717], ["O", 0.0319, 0.6877, 0.8598], ["O", 0.9798, 0.1957, 0.8369], ["O", 0.7746, 0.5855, 0.7194], ["Zr", 0.7875, 0.2816, 0.9301], ["O", 0.9155, 0.2845, 0.8941], ["Zr", 0.3056, 0.8529, 0.6898], ["Zr", 0.5143, 0.8473, 0.9327], ["O", 0.6708, 0.3431, 0.9624], ["O", 0.3232, 0.9315, 0.8515], ["O", 0.8871, 0.88, 0.7133]]}, "definitions": "The barrier for holes is the channel's valence edge less the insulator's, and that for electrons is the insulator's conduction edge less the channel's. By our own rule, the glass's valence edge passes over one filled level for every 20 anions, which in oxides usually puts it 0.2 to 0.7 eV under the highest, and with nitrogen can put it further. Its conduction edge passes over up to as many empty levels that are spread over fewer than ten atoms.", "run_times": ["r²SCAN and HSE06 on the channel's crystal (8 atoms): 8 s on 16 vCPUs (Intel Xeon).", "melt, quench and vibrations of the glass with PET-MAD, 6 runs (98 atoms): 1,348 to 2,539 s each on 4 vCPUs (AMD EPYC).", "r²SCAN relaxation of the glass in the DFT code, 6 runs (98 atoms): 128 to 372 s each on 16 vCPUs (AMD EPYC, Intel Xeon).", "levels of the glass in the DFT code, once with HSE06 and twice with dielectric-dependent PBE0, 6 runs (98 atoms): 221 to 658 s each on 16 vCPUs (AMD EPYC, Intel Xeon).", "melt and quench of the insulator on the channel with PET-MAD, 10 runs (278 atoms): 1,064 to 1,774 s each on 16 vCPUs (AMD EPYC).", "r²SCAN relaxation of the stack in the DFT code, 10 runs (374 atoms): 166 to 396 s each on 16 vCPUs (AMD EPYC, Intel Xeon)."]}